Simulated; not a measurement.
{"formula": "Na3Cr2NpSe6", "space_group": "C2/m", "property": "orbital make-up of the electronic states", "method": {"name": "r²SCAN, with Löwdin's projections of the states", "program": "our DFT code", "known_error": "In our tests on 61 crystals, our DFT code and VASP agreed within 0.05 eV on a centre and 1 point on a share nine times in ten, but another choice of orbitals often changes a share by 10 to 60% of itself, and typically moves a centre by 0.1 eV, or by 0.3 for an early metal's d and 0.7 for a metal's p."}, "notes": ["Our DFT code projects the states on free atoms' orbitals, made orthogonal by Löwdin's method, and our own script averages over energy, so counts and shares are approximate.", "A shell's centre is the mean energy of the middle 80% of its filled states, over all its element's atoms, and its marks are the means around their 10% and 90% points. Its count includes its share of the bonds, so a formally empty shell has one too.", "In reality the 5f states of Np are much changed by spin–orbit coupling and by correlation, which are left out, so their figures are only a rough guide.", "The shares of the highest filled and the lowest empty state are means over any states that are degenerate with them. Those within 0.3 eV can differ, since a flatter band nearby can outweigh that state.", "The rest of the states lies in shells that aren't named, such as most elements' outer s, or in no orbital, as between the atoms. Most metals' empty p shells aren't projected on, so their neighbours' counts and shares take in part of that weight.", "The d shell of Np is wide enough to take in part of the neighbours' states, so its weight in the filled states can be too high.", "These states are calculated without spin–orbit coupling, which would split Se 4p.", "The remaining notes are on the crystal's structure and ground state.", "A partly filled 5f shell has several states in r²SCAN, and a calculation can end in one that is up to 0.1 eV per atom above the lowest, with another gap and another ranking of the magnetic orders.", "The ground state's moments on neptunium are the spins alone, without the orbital moments that spin–orbit coupling brings. The real moments on neptunium, and their order, may be quite different, or they may vanish.", "r²SCAN puts the filled 5f levels of neptunium too high and the empty ones too low, so the real gap may be much wider than r²SCAN's.", "With spin–orbit coupling a gap in r²SCAN is usually too narrow, so it needn't be nearer the real one than the gap without.", "r²SCAN can choose the wrong magnetic order, or give one to a crystal that really has none."], "values": {"filled_shells": {"Cr 3d": {"electrons_per_atom": 4.7, "centre_eV": -2.67, "lower_mark_eV": -4.5, "upper_mark_eV": -1.6}, "Np 6d": {"electrons_per_atom": 2.1, "centre_eV": null, "lower_mark_eV": null, "upper_mark_eV": -2.1}, "Np 5f": {"electrons_per_atom": 4.2, "centre_eV": -0.64, "lower_mark_eV": -2.1, "upper_mark_eV": -0.2}, "Se 4p": {"electrons_per_atom": 4.8, "centre_eV": -3.06, "lower_mark_eV": -4.6, "upper_mark_eV": -1.6}}, "shares_within_0.3_eV_of_the_valence_band_top_percent": {"Np 5f": 72, "Se 4p": 19, "Cr 3d": 6, "the rest": 3}, "shares_within_0.3_eV_of_the_conduction_band_bottom_percent": {"Cr 3d": 47, "Se 4p": 29, "Np 5f": 11, "Np 6d": 3, "the rest": 10}, "shares_of_the_highest_filled_state_percent": {"Np 5f": 74, "Se 4p": 24, "the rest": 2}, "shares_of_the_lowest_empty_state_percent": {"Cr 3d": 58, "Se 4p": 28, "Np 6d": 5, "the rest": 9}, "other_spins_edge_below_the_valence_band_top_eV": 1.09, "other_spins_edge_above_the_conduction_band_bottom_eV": 0.83, "top_and_bottom_have_opposite_spins": false}, "structure": {"cell": {"a": 6.742, "b": 11.68, "c": 7.3, "beta": 108.2}, "sites": [["Na", "2a", 0, 0, 0], ["Na", "4g", 0, 0.3407, 0], ["Cr", "4h", 0, 0.1674, 0.5], ["Np", "2d", 0, 0.5, 0.5], ["Se", "4i", 0.2087, 0, 0.7154], ["Se", "8j", 0.2454, 0.1821, 0.2846]], "relaxed_in": "r²SCAN", "starting_structure": "a calculated one from the Alexandria database"}, "ground_state": {"method": "r²SCAN", "program": "our DFT code", "energy_above_hull_meV_per_atom": 35, "magnetic_order": "ferromagnetic"}, "notes_on_the_results": {"notes": ["Part of Np 6d lies far down, among the s bands, which pull its lower mark down to −13.2 eV, and can pull its centre too, which comes out at −4.83 eV, so neither is given as a value.", "Energies are from the valence-band top, and states are counted down to −12 eV, or −17 for Cr 3d, Np 6d and Se 4p. A shell may have gaps between its marks, so its centre is a mean and needn't be a level. Weight in a distant band can pull a mark far out, and the centre too."]}, "run_times": {"this_property": ["Our DFT code, r²SCAN single point with density of states (12 atoms, 5×5×5 k-mesh, 800-point k-mesh for the density of states, spin-polarised): 2.1 min on 16 vCPUs (Intel Xeon)."]}}